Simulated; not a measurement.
{"material": "amorphous Fe₅₇B₂₅P₁₈", "nominal_atomic_percent": {"B": 25.0, "Fe": 57.0, "P": 18.0}, "how_its_cells_were_made": "The learned potential PET-OMat-S 1.0 cooled 4 melts of about 100 atoms (starting temperature 2100 to 2400 K) at 59 to 67 K/ps, with its pressure corrected to DFT's, to 45% of their starting temperature, and then to 300 K in a few ps. VASP, in r²SCAN at one k-point, with collinear spin from a ferromagnetic start, then relaxed each glass's atoms and volume at 0 K. So fast a quench leaves more disorder than a real glass has, and the composition may really crystallise or unmix.", "cell": "Number 1 of 4. One cell's values scatter about the glass's.", "atoms_in_the_cell": {"B": 24, "Fe": 56, "P": 18}, "structure": {"method": "A learned potential's quench, relaxed in r²SCAN by VASP.", "cubic_cell_side_angstrom": 10.051, "positions_angstrom": {"B": [[3.18, 5.37, 3.4], [1.61, 1.08, 0.65], [2.44, 2.43, 7.9], [2.75, 8.66, 8.2], [1.09, 7.45, 2.25], [8.83, 0.25, 0.24], [7.66, 3.04, 9.06], [2.39, 8.61, 2.04], [3.5, 4.12, 6.29], [1.28, 9.58, 5.7], [5.76, 0.2, 8.47], [8.57, 1.51, 6.41], [2.62, 5.58, 6.76], [4.4, 7.74, 4.34], [9.67, 8.31, 2.09], [0.23, 8.06, 5.76], [3.44, 0.9, 0.3], [0.45, 0.26, 9.74], [4.68, 7.74, 6.07], [9.34, 0.64, 3.75], [4.26, 7.67, 8.25], [2.01, 5.73, 5.03], [2.49, 9.85, 6.84], [0.77, 6.85, 4.66]], "Fe": [[2.78, 6.55, 1.3], [4.85, 6.39, 9.87], [9.16, 0.66, 8.22], [7.02, 4.47, 7.27], [2.6, 7.27, 3.64], [5.48, 3.65, 9.52], [7.18, 9.71, 7.09], [3.38, 1.89, 6.15], [1.36, 2.77, 2.18], [2.49, 6.65, 8.67], [2.24, 0.52, 8.74], [4.93, 6.31, 2.71], [8.32, 8.95, 3.51], [7.54, 3.36, 1.06], [1.3, 8.41, 0.19], [1.03, 5.3, 2.95], [3.48, 4.05, 1.85], [9.37, 9.89, 5.64], [7.46, 1.06, 4.72], [4.33, 8.82, 2.65], [1.27, 1.2, 4.2], [7.35, 4.85, 3.27], [9.12, 2.99, 7.68], [5.01, 2.0, 1.29], [2.6, 7.84, 6.08], [0.73, 6.35, 6.72], [0.93, 1.36, 6.71], [7.76, 1.02, 2.0], [6.95, 1.17, 9.76], [4.47, 9.43, 7.17], [7.85, 8.68, 1.05], [6.2, 8.32, 9.01], [9.62, 2.29, 0.22], [1.46, 3.84, 6.64], [6.44, 7.09, 6.64], [0.78, 8.87, 3.83], [0.12, 0.25, 1.84], [4.12, 5.9, 5.18], [5.87, 9.0, 4.85], [2.61, 2.71, 9.98], [8.7, 6.23, 4.96], [8.07, 3.44, 5.31], [4.44, 1.63, 8.71], [3.36, 9.77, 4.74], [1.2, 4.79, 0.26], [4.59, 5.6, 7.6], [0.64, 8.78, 7.78], [7.11, 6.15, 0.94], [9.72, 6.55, 1.11], [2.88, 0.58, 2.16], [3.76, 8.89, 0.07], [6.8, 1.98, 7.42], [2.56, 3.78, 4.44], [9.16, 2.67, 3.15], [8.65, 4.9, 9.42], [4.95, 3.82, 3.79]], "P": [[0.91, 3.45, 8.69], [9.49, 4.31, 1.57], [5.71, 4.53, 1.6], [6.81, 2.63, 3.27], [0.5, 3.18, 4.79], [0.26, 6.59, 8.95], [8.43, 8.75, 8.94], [3.53, 2.01, 3.62], [6.77, 6.1, 8.7], [5.01, 3.34, 7.27], [5.46, 0.91, 5.78], [8.29, 6.87, 2.74], [5.67, 7.98, 1.14], [3.33, 4.84, 9.73], [6.4, 9.59, 2.73], [7.92, 8.27, 5.53], [6.35, 5.29, 5.22], [9.27, 4.88, 6.73]]}}, "density": {"method": "The volume that VASP's r²SCAN gave after the learned potential's quench.", "known_error": "Against 31 measured amorphous metals it was 3% high on average, and its root-mean-square error in a change was 9%.", "g_per_cm3": 6.45}}